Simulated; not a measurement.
{"series": "Wet etching by H₂O₂, as an oxidant, with 2 further water molecules: MH₂ with two M′H₃ groups, one of which leaves", "what_changes": "the elements M and M′", "about": "These values are gathered from the members' own records, and the series may have further members that aren't given here. A pair of members is compared in the methods that have both. The methods disagree on it if two put it in opposite orders, each by more than any stated margin, and it's otherwise too close to tell if one is within that margin. Signs are counted likewise. A percentage is null where the mean size is within the margin. Agreement between methods doesn't show that they're right.", "quantities": [{"quantity": "the free-energy barrier at 25 °C, in kJ/mol, as the largest rise from the separate reactants, their complex or an intermediate", "methods_and_checks": ["Each cluster is a free molecule, whose name gives the bond that breaks after a dash, or as atoms 1 and 2 of its SMILES, and one step's rate isn't a film's etch rate. The functionals' values are def2-TZVPD single points by PySCF 2.15.1, in SMD water unless another continuum is named, on B3LYP-D4's structures, which a learned potential proposed, and with B3LYP-D4's vibrations. Any CCSD(T) is Psi4 1.11's DLPNO, with MP2's correction to the basis limit and ωB97M-V's solvation. The separate reactants are the cluster alone, and the etchant with its waters, each at 1 mol/L but for water, which is pure. Every method's barrier is along the path whose top is the lowest found by ωB97M-V, though it may start from a minimum beside that path, and every method's highest free energy is on that same path, which needn't be the lowest by the other methods. These calculations missed their check against measurements. ωB97M-V's barriers are 13 kJ/mol (17%) off on average for molecules in water, and order 49 of 53 clearly different pairs rightly, but its differences are about as far off as the measured ones are large. Against films' etch rates it's 27 kJ/mol (30%) off for Si, Ge and their compounds, and 44 (54%) too low for metals' oxides. It orders only 24 of 35 clear pairs of films rightly, and wrongly makes nitride faster than silica in dilute HF, and Ge slower than Si in H₂O₂.", "In our oxidations by peroxides, ωB97M-V is on average 14 kJ/mol (about 12% of the barrier) above CCSD(T) at 100 highest saddles whose O–O is over 1.7 Å, by up to 49, but on average level with it at 292 shorter ones. So a barrier with a long O–O is probably too high, and its choice between two mechanisms with unlike O–O lengths is unreliable.", "The products' complex is the lowest oxidised form that was found, which may lie further steps beyond the last saddle."], "members": [{"member": "SiH₂(SiH₃)–SiH₃", "note": "Oxidation in several steps. Its record lists a doubt.", "ωB97M-V": 125.7, "PBE0-D3(BJ)": 128.5, "r²SCAN-D4": 122.7, "LC-ωPBE-D3(BJ)": 139.6, "CCSD(T)": 138.0, "ωB97M-V in C-PCM": 135.1}, {"member": "SiH₂(GeH₃)–GeH₃", "note": "Oxidation in several steps.", "ωB97M-V": 137.1, "PBE0-D3(BJ)": 122.8, "LC-ωPBE-D3(BJ)": 158.5, "ωB97M-V in C-PCM": 142.2}, {"member": "GeH₂(SiH₃)–SiH₃", "note": "Oxidation in several steps.", "ωB97M-V": 147.1, "PBE0-D3(BJ)": 132.4, "r²SCAN-D4": 110.4, "LC-ωPBE-D3(BJ)": 167.6, "CCSD(T)": 150.9, "ωB97M-V in C-PCM": 154.8}, {"member": "GeH₂(GeH₃)–GeH₃", "note": "Oxidation in one step. Its record lists a doubt.", "ωB97M-V": 174.6, "PBE0-D3(BJ)": 166.5, "LC-ωPBE-D3(BJ)": 198.6, "ωB97M-V in C-PCM": 179.4}]}, {"quantity": "the path's highest free energy above the separate reactants at 25 °C, in kJ/mol", "methods_and_checks": ["Each cluster is a free molecule, whose name gives the bond that breaks after a dash, or as atoms 1 and 2 of its SMILES, and one step's rate isn't a film's etch rate. The functionals' values are def2-TZVPD single points by PySCF 2.15.1, in SMD water unless another continuum is named, on B3LYP-D4's structures, which a learned potential proposed, and with B3LYP-D4's vibrations. Any CCSD(T) is Psi4 1.11's DLPNO, with MP2's correction to the basis limit and ωB97M-V's solvation. The separate reactants are the cluster alone, and the etchant with its waters, each at 1 mol/L but for water, which is pure. Every method's barrier is along the path whose top is the lowest found by ωB97M-V, though it may start from a minimum beside that path, and every method's highest free energy is on that same path, which needn't be the lowest by the other methods. These calculations missed their check against measurements. ωB97M-V's barriers are 13 kJ/mol (17%) off on average for molecules in water, and order 49 of 53 clearly different pairs rightly, but its differences are about as far off as the measured ones are large. Against films' etch rates it's 27 kJ/mol (30%) off for Si, Ge and their compounds, and 44 (54%) too low for metals' oxides. It orders only 24 of 35 clear pairs of films rightly, and wrongly makes nitride faster than silica in dilute HF, and Ge slower than Si in H₂O₂.", "In our oxidations by peroxides, ωB97M-V is on average 14 kJ/mol (about 12% of the barrier) above CCSD(T) at 100 highest saddles whose O–O is over 1.7 Å, by up to 49, but on average level with it at 292 shorter ones. So a barrier with a long O–O is probably too high, and its choice between two mechanisms with unlike O–O lengths is unreliable.", "The products' complex is the lowest oxidised form that was found, which may lie further steps beyond the last saddle."], "members": [{"member": "SiH₂(SiH₃)–SiH₃", "ωB97M-V": 125.7, "PBE0-D3(BJ)": 128.5, "r²SCAN-D4": 122.7, "LC-ωPBE-D3(BJ)": 139.6, "CCSD(T)": 138.0, "ωB97M-V in C-PCM": 135.1}, {"member": "SiH₂(GeH₃)–GeH₃", "ωB97M-V": 137.1, "PBE0-D3(BJ)": 122.8, "LC-ωPBE-D3(BJ)": 158.5, "ωB97M-V in C-PCM": 142.2}, {"member": "GeH₂(SiH₃)–SiH₃", "ωB97M-V": 147.1, "PBE0-D3(BJ)": 132.4, "r²SCAN-D4": 110.4, "LC-ωPBE-D3(BJ)": 167.6, "CCSD(T)": 150.9, "ωB97M-V in C-PCM": 154.8}, {"member": "GeH₂(GeH₃)–GeH₃", "ωB97M-V": 174.6, "PBE0-D3(BJ)": 166.5, "LC-ωPBE-D3(BJ)": 198.6, "ωB97M-V in C-PCM": 179.4}]}, {"quantity": "the free energy of the whole reaction with the neutral reagent, between separate molecules with no explicit water at 25 °C, in kJ/mol", "methods_and_checks": ["Each cluster is a free molecule, whose name gives the bond that breaks after a dash, or as atoms 1 and 2 of its SMILES, and one step's rate isn't a film's etch rate. The functionals' values are def2-TZVPD single points by PySCF 2.15.1, in SMD water unless another continuum is named, on B3LYP-D4's structures, which a learned potential proposed, and with B3LYP-D4's vibrations. Any CCSD(T) is Psi4 1.11's DLPNO, with MP2's correction to the basis limit and ωB97M-V's solvation. The separate reactants are the cluster alone, and the etchant with its waters, each at 1 mol/L but for water, which is pure.", "Against eight measured equilibria, ωB97M-V's net reactions are 28 kJ/mol (109%) too favourable for the four in which HF replaces a borate's OH, and 6 (47%) off on average for the rest."], "members": [{"member": "SiH₂(SiH₃)–SiH₃", "ωB97M-V": -490.0, "PBE0-D3(BJ)": -463.2, "r²SCAN-D4": -476.5, "LC-ωPBE-D3(BJ)": -479.0, "CCSD(T)": -498.5, "ωB97M-V in C-PCM": -492.0}, {"member": "SiH₂(GeH₃)–GeH₃", "ωB97M-V": -418.2, "PBE0-D3(BJ)": -396.6, "r²SCAN-D4": -407.6, "LC-ωPBE-D3(BJ)": -411.7, "CCSD(T)": -424.5, "ωB97M-V in C-PCM": -415.4}, {"member": "GeH₂(SiH₃)–SiH₃", "ωB97M-V": -418.4, "PBE0-D3(BJ)": -397.1, "r²SCAN-D4": -407.7, "LC-ωPBE-D3(BJ)": -411.7, "CCSD(T)": -424.4, "ωB97M-V in C-PCM": -416.4}, {"member": "GeH₂(GeH₃)–GeH₃", "ωB97M-V": -341.5, "PBE0-D3(BJ)": -325.2, "r²SCAN-D4": -334.5, "LC-ωPBE-D3(BJ)": -339.6, "CCSD(T)": -347.4, "ωB97M-V in C-PCM": -335.0}], "agreement": {"margin": 4.0, "all methods": {"on_each_member's_sign": {"agree": 4, "disagree": 0}, "on_each_pair's_order": {"agree": 5, "disagree": 0, "too_close_to_tell": 1}}, "PBE0-D3(BJ) against ωB97M-V": {"on_each_member's_sign": {"agree": 4, "disagree": 0}, "on_each_pair's_order": {"agree": 5, "disagree": 0, "too_close_to_tell": 1}, "mean_difference": 21.5, "mean_absolute_difference_as_percent_of_the_mean_size": 5.2, "mean_absolute_difference_in_changes_between_members_as_percent_of_their_mean_size": 7.1}, "r²SCAN-D4 against ωB97M-V": {"on_each_member's_sign": {"agree": 4, "disagree": 0}, "on_each_pair's_order": {"agree": 5, "disagree": 0, "too_close_to_tell": 1}, "mean_difference": 10.4, "mean_absolute_difference_as_percent_of_the_mean_size": 2.5, "mean_absolute_difference_in_changes_between_members_as_percent_of_their_mean_size": 4.4}, "LC-ωPBE-D3(BJ) against ωB97M-V": {"on_each_member's_sign": {"agree": 4, "disagree": 0}, "on_each_pair's_order": {"agree": 5, "disagree": 0, "too_close_to_tell": 1}, "mean_difference": 6.52, "mean_absolute_difference_as_percent_of_the_mean_size": 1.6, "mean_absolute_difference_in_changes_between_members_as_percent_of_their_mean_size": 6.2}, "CCSD(T) against ωB97M-V": {"on_each_member's_sign": {"agree": 4, "disagree": 0}, "on_each_pair's_order": {"agree": 5, "disagree": 0, "too_close_to_tell": 1}, "mean_difference": -6.67, "mean_absolute_difference_as_percent_of_the_mean_size": 1.6, "mean_absolute_difference_in_changes_between_members_as_percent_of_their_mean_size": 1.8}, "ωB97M-V in C-PCM against ωB97M-V": {"on_each_member's_sign": {"agree": 4, "disagree": 0}, "on_each_pair's_order": {"agree": 5, "disagree": 0, "too_close_to_tell": 1}, "mean_difference": 2.33, "mean_absolute_difference_as_percent_of_the_mean_size": 0.8, "mean_absolute_difference_in_changes_between_members_as_percent_of_their_mean_size": 5.9}}}]}